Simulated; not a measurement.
{"material": "amorphous SiO₂/largely crystalline HfO₂ with an oxide layer of Pr, at 10.9×10¹⁴ cations/cm²", "family": "thinner and thicker dipole layers between amorphous silica and largely crystalline hafnia", "design": {"dopant": "Pr", "codopant": null, "share": 50, "cations": 12}, "added_cations_1e14_per_cm2": {"Pr": 10.88}, "method": "Learned potentials made this structure. NEP89 quenched the two films, and PET-MAD relaxed them, and then, with every mass set to 25 u, melted the middle of the stack at 5000 K, held it at 3200 K for 4.5 ps, cooled it to 1400 K in 9 ps and then to 100 K, and relaxed it. r²SCAN in our DFT code at 500 eV (PAW, Γ point, dipole correction) then relaxed it for up to 12 steps, towards 0.12 eV/Å. Atoms tagged 0 stayed where the potentials put them, and those tagged 2 moved as one body. The undoped stacks' and crystalline oxides' values were calculated beforehand in our DFT code, with the same PAW files. A threshold shift is the vacuum step of a blank, which is the same stack with a layer of HfO₂, less this stack's. The learned potential is poor for open 4f shells, so it melted La in place of Pr, and only the DFT relaxation tells the two apart. There Pr is trivalent, with its 4f electrons held in the core, so their levels are left out of the gap. The blank's layer has as many cations as this one. What HSE06 adds to the blank is taken from a blank with eight. No cell was tested for whether bonds still join the silica to the hafnia.", "check_against_measurements": "At this dose the method failed its check. With La, Al and Y, mean shifts from the blank were 0.37 V off, where predicting no shift gives 0.29, though the three came out in the measured order. From the stack with no layer, which wasn't the check's zero, they were 0.20 V off. The measured values were interpolated or scaled from other doses, and the other elements and quantities are unchecked at this one. No measured shift was compared for Pr.", "limits": "There is no silicon channel, gate metal or fixed charge, and the layer was put at the interface by hand. The potentials have no explicit long-range electrostatics. PET-MAD's energies favour large dipoles more than r²SCAN's do, so it probably exaggerates differences between layers. The slab's free faces can set its gap. The melt's height is fixed by an assumed volume for each oxide, which the added thickness mostly repeats.", "note": "This is one small glass. Its step scatters from glass to glass by 0.6 to 1.2 V, depending on the layer, so only the mean of many is a prediction. A state's shares are as our DFT code divides it among the atoms, and another division would give other shares.", "caution": "Some of these results are doubtful; see the notes after them.", "zero_of_the_shifts": "The blank only adds HfO₂ to HfO₂, which should shift nothing, yet its vacuum step lies 0.41 ± 0.05 V from that of the stack with no layer, for an unknown cause. So the zero of these shifts is unsure by about that much, and those from the blank were mostly more negative than the measured ones.", "threshold_shift_of_all_cells_V": {"mean": -0.858, "standard_error": 0.08, "cells": 127, "mean_from_the_stack_with_no_layer": -0.445}, "r2SCAN": {"vacuum_step_hafnia_less_silica_eV": -0.167, "slab_gap_eV": 3.862, "highest_filled_state_shares": {"O": 0.96, "Si": 0.0, "Hf": 0.04, "Pr": 0.0}, "lowest_empty_state_shares": {"O": 0.64, "Si": 0.05, "Hf": 0.03, "Pr": 0.28}, "threshold_shift_V": -1.704, "largest_force_left_eV_per_angstrom": 0.075, "dopants": {"Pr": {"effective_coordination_number": 5.38, "oxygen_bond_angstrom": 2.404, "share_of_its_oxygens_on_Si": 0.35, "share_of_its_oxygens_on_Hf": 0.51}}, "Si_O_Si_bridges": 42, "oxygens_on_one_Si": 12, "O_O_bonds": 0}, "structure_from_the_learned_potentials": {"cell_angstrom": [10.5, 10.5, 31.0], "elements": "O Si Si O Si Si O O O O O O O O Si Si O Si O O Si O Si O O O O O O O O O Si Si Si Si O Si O O O O O O O O O Si Si Si O O Si O Si Si Si O O Si O Si O O O O O O O O Si O O O O Hf O Hf Hf O O Hf O O Hf O O O O O O O O O Hf O O O O Hf Hf O Hf Hf Hf O O Hf O Hf O O Hf Hf Hf O Hf O Hf Hf O Hf O O O O O O O O O O O O Hf O O Hf O O Hf Hf O O O O Pr O O Pr Pr Pr Pr O O O Pr O O Pr O O Pr O O Pr Pr O O Pr O Pr O O", "tags": "001111010100100111101010100001111000001110011111100001000101111000001001212112212111211222221112121212211222212222211212111111122121111222211212111111111111111111111111111111", "positions_angstrom": [[3.792, 8.636, 7.73], [7.759, 6.128, 5.998], [9.837, 1.206, 9.543], [5.164, 10.058, 12.208], [0.077, 8.704, 9.034], [4.116, 9.366, 11.122], [2.529, 9.743, 5.801], [4.25, 5.007, 9.948], [0.84, 8.974, 7.605], [9.614, 7.413, 8.912], [9.82, 1.981, 8.133], [0.315, 0.647, 6.113], [1.039, 8.429, 10.286], [5.934, 2.507, 5.707], [5.158, 8.145, 8.472], [5.634, 7.393, 16.703], [8.604, 3.671, 12.229], [3.19, 1.161, 9.131], [2.818, 2.589, 9.815], [5.305, 6.587, 8.089], [1.646, 2.733, 10.96], [7.894, 6.068, 7.608], [8.102, 5.072, 11.498], [7.062, 10.428, 5.661], [5.973, 2.861, 10.018], [6.581, 5.103, 5.549], [7.075, 1.338, 7.859], [5.059, 8.904, 5.424], [7.426, 7.683, 5.588], [4.927, 8.385, 10.055], [3.314, 0.002, 10.268], [6.444, 0.277, 10.168], [5.281, 4.052, 10.869], [0.003, 4.905, 6.136], [1.467, 10.311, 6.886], [2.9, 5.617, 5.93], [6.392, 8.9, 7.729], [5.436, 4.038, 6.015], [6.485, 5.036, 11.321], [7.747, 9.356, 12.24], [8.656, 1.723, 10.509], [0.161, 3.307, 5.983], [8.515, 2.015, 5.81], [7.066, 1.429, 12.482], [3.174, 8.506, 12.072], [0.636, 1.533, 10.466], [1.124, 4.224, 11.202], [8.545, 2.04, 12.119], [6.084, 1.479, 9.142], [7.073, 1.446, 6.241], [10.377, 5.223, 7.735], [4.625, 1.343, 8.439], [3.629, 8.592, 6.095], [8.776, 5.166, 9.995], [6.535, 8.962, 6.09], [9.963, 1.967, 6.513], [4.356, 5.309, 8.354], [4.438, 3.634, 12.167], [9.2, 5.596, 5.415], [3.285, 3.069, 13.235], [1.589, 9.824, 14.238], [6.713, 10.475, 11.773], [9.75, 10.093, 9.379], [1.372, 5.433, 5.462], [4.016, 4.548, 5.343], [2.956, 5.472, 7.556], [5.168, 4.098, 7.63], [2.117, 0.875, 7.96], [2.262, 2.13, 12.351], [3.246, 7.139, 5.523], [9.157, 5.873, 8.588], [5.686, 8.316, 15.322], [4.348, 7.442, 25.657], [7.887, 3.902, 22.054], [0.85, 10.256, 25.612], [5.843, 0.288, 21.554], [7.12, 6.642, 16.779], [0.85, 3.636, 24.122], [4.35, 8.888, 24.135], [3.318, 9.698, 19.722], [6.102, 5.051, 23.64], [0.701, 7.882, 20.092], [2.783, 9.236, 16.501], [9.896, 6.514, 15.457], [4.349, 3.636, 24.124], [9.502, 9.011, 20.22], [1.426, 4.847, 17.592], [6.101, 10.301, 23.65], [0.849, 5.002, 25.597], [7.847, 10.256, 25.611], [7.852, 5.003, 25.597], [2.6, 5.05, 23.641], [4.368, 4.003, 21.929], [5.975, 1.505, 19.711], [2.486, 10.498, 21.461], [7.847, 2.198, 25.653], [7.097, 1.728, 16.24], [7.847, 7.443, 25.655], [8.756, 1.574, 18.965], [6.098, 6.298, 25.227], [6.117, 5.388, 21.509], [4.347, 2.196, 25.655], [0.85, 8.89, 24.137], [2.607, 5.439, 21.623], [7.754, 2.599, 20.399], [2.6, 2.522, 23.84], [9.6, 7.775, 23.845], [7.849, 8.889, 24.136], [9.598, 10.302, 23.655], [4.412, 2.904, 20.069], [6.098, 7.775, 23.844], [2.598, 10.302, 23.652], [9.598, 6.297, 25.227], [9.598, 1.055, 25.236], [2.599, 6.298, 25.227], [2.803, 4.337, 19.962], [9.581, 5.136, 21.537], [0.849, 2.198, 25.651], [9.983, 10.478, 18.944], [6.098, 1.051, 25.234], [1.31, 8.919, 21.815], [3.18, 5.46, 18.17], [4.31, 9.243, 22.02], [4.299, 6.587, 21.815], [3.017, 1.828, 19.063], [6.249, 3.955, 20.084], [0.919, 0.794, 20.423], [9.598, 2.523, 23.841], [4.353, 10.254, 25.609], [7.963, 6.396, 21.367], [4.35, 5.002, 25.597], [5.774, 6.536, 19.836], [1.037, 9.097, 18.468], [4.111, 1.37, 21.531], [2.638, 0.088, 17.991], [9.6, 5.05, 23.639], [6.097, 2.523, 23.841], [7.848, 3.637, 24.122], [2.6, 7.776, 23.845], [0.879, 3.879, 21.933], [4.507, 8.039, 20.309], [2.599, 1.053, 25.235], [6.278, 9.278, 20.324], [0.849, 7.442, 25.656], [5.549, 8.417, 17.993], [2.505, 4.311, 13.882], [3.826, 10.002, 14.642], [0.76, 6.349, 21.461], [0.799, 7.041, 12.873], [9.287, 1.315, 15.577], [2.073, 6.556, 11.24], [0.598, 8.522, 16.044], [9.502, 5.133, 17.201], [8.544, 6.148, 12.591], [4.01, 2.075, 14.29], [4.34, 6.385, 16.784], [7.783, 7.623, 19.252], [9.959, 6.669, 18.989], [9.782, 3.541, 15.555], [0.164, 4.896, 13.749], [4.427, 3.875, 18.07], [9.427, 9.362, 14.626], [0.283, 9.57, 12.529], [9.644, 1.406, 13.096], [0.779, 0.981, 17.528], [7.891, 7.777, 14.246], [5.125, 2.889, 16.15], [8.765, 9.708, 17.511], [9.325, 4.006, 19.877], [6.513, 0.109, 17.882], [4.37, 0.801, 16.881], [0.961, 2.918, 19.428], [7.597, 1.171, 21.728], [2.758, 6.939, 19.645]]}, "structure_after_r2SCAN": {"cell_angstrom": [10.5, 10.5, 31.0], "elements": "O Si Si O Si Si O O O O O O O O Si Si O Si O O Si O Si O O O O O O O O O Si Si Si Si O Si O O O O O O O O O Si Si Si O O Si O Si Si Si O O Si O Si O O O O O O O O Si O O O O Hf O Hf Hf O O Hf O O Hf O O O O O O O O O Hf O O O O Hf Hf O Hf Hf Hf O O Hf O Hf O O Hf Hf Hf O Hf O Hf Hf O Hf O O O O O O O O O O O O Hf O O Hf O O Hf Hf O O O O Pr O O Pr Pr Pr Pr O O O Pr O O Pr O O Pr O O Pr Pr O O Pr O Pr O O", "tags": "001111010100100111101010100001111000001110011111100001000101111000001001212112212111211222221112121212211222212222211212111111122121111222211212111111111111111111111111111111", "positions_angstrom": [[3.792, 8.636, 7.73], [7.759, 6.128, 5.998], [9.837, 1.194, 9.526], [5.227, 10.066, 12.142], [0.121, 8.654, 9.049], [4.157, 9.37, 11.082], [2.529, 9.743, 5.801], [4.237, 5.018, 9.94], [0.84, 8.974, 7.605], [9.588, 7.42, 8.902], [9.82, 1.981, 8.133], [0.315, 0.647, 6.113], [1.065, 8.313, 10.297], [5.934, 2.507, 5.707], [5.158, 8.145, 8.472], [5.583, 7.305, 16.277], [8.553, 3.672, 12.176], [3.187, 1.177, 9.129], [2.804, 2.628, 9.749], [5.305, 6.587, 8.089], [1.577, 2.854, 10.821], [7.894, 6.068, 7.608], [8.082, 5.076, 11.427], [7.062, 10.428, 5.661], [6.0, 2.885, 9.985], [6.581, 5.103, 5.549], [7.075, 1.338, 7.859], [5.059, 8.904, 5.424], [7.426, 7.683, 5.588], [4.963, 8.386, 10.044], [3.32, 0.016, 10.272], [6.447, 0.27, 10.109], [5.296, 4.076, 10.819], [0.003, 4.905, 6.136], [1.467, 10.311, 6.886], [2.9, 5.617, 5.93], [6.392, 8.9, 7.729], [5.436, 4.038, 6.015], [6.472, 5.092, 11.27], [7.862, 9.396, 12.091], [8.623, 1.718, 10.442], [0.161, 3.307, 5.983], [8.515, 2.015, 5.81], [7.042, 1.436, 12.42], [3.291, 8.508, 12.089], [0.628, 1.576, 10.414], [1.026, 4.345, 10.961], [8.514, 2.042, 12.047], [6.084, 1.493, 9.127], [7.073, 1.446, 6.241], [10.377, 5.223, 7.735], [4.625, 1.343, 8.439], [3.629, 8.592, 6.095], [8.749, 5.116, 9.943], [6.535, 8.962, 6.09], [9.963, 1.967, 6.513], [4.356, 5.309, 8.354], [4.488, 3.637, 12.116], [9.2, 5.596, 5.415], [3.191, 3.288, 13.086], [1.554, 10.038, 13.914], [6.766, 10.471, 11.696], [9.823, 10.067, 9.439], [1.372, 5.433, 5.462], [4.016, 4.548, 5.343], [2.956, 5.472, 7.556], [5.168, 4.098, 7.63], [2.117, 0.875, 7.96], [2.143, 2.353, 12.258], [3.246, 7.139, 5.523], [9.157, 5.873, 8.588], [5.726, 8.349, 14.996], [4.596, 7.272, 25.048], [8.138, 3.74, 21.422], [1.098, 10.086, 25.003], [6.09, 0.118, 20.985], [7.096, 6.612, 16.338], [1.098, 3.466, 23.513], [4.598, 8.718, 23.526], [3.394, 9.428, 19.187], [6.35, 4.881, 23.032], [0.918, 7.716, 19.696], [2.948, 9.013, 16.035], [9.813, 6.392, 15.277], [4.597, 3.465, 23.515], [9.699, 8.801, 19.844], [1.502, 4.676, 17.138], [6.349, 10.131, 23.042], [1.097, 4.832, 24.988], [8.095, 10.086, 25.003], [8.1, 4.833, 24.988], [2.848, 4.88, 23.032], [4.599, 3.82, 21.34], [6.173, 1.318, 19.134], [2.739, 10.342, 20.911], [8.095, 2.028, 25.044], [7.26, 1.438, 15.832], [8.095, 7.273, 25.047], [9.056, 1.436, 18.361], [6.346, 6.128, 24.618], [6.342, 5.2, 20.92], [4.595, 2.026, 25.046], [1.098, 8.72, 23.528], [2.852, 5.284, 21.048], [7.97, 2.425, 19.796], [2.848, 2.351, 23.231], [9.848, 7.605, 23.237], [8.097, 8.719, 23.527], [9.846, 10.132, 23.047], [4.608, 2.719, 19.521], [6.346, 7.605, 23.235], [2.846, 10.132, 23.044], [9.846, 6.126, 24.618], [9.846, 0.884, 24.627], [2.847, 6.128, 24.618], [2.987, 4.122, 19.412], [9.792, 5.079, 20.871], [1.097, 2.028, 25.043], [10.096, 10.212, 18.507], [6.346, 0.88, 24.625], [1.532, 8.781, 21.317], [3.285, 5.249, 17.654], [4.541, 9.084, 21.413], [4.54, 6.411, 21.245], [3.186, 1.572, 18.603], [6.455, 3.759, 19.48], [1.086, 0.518, 19.881], [9.846, 2.353, 23.233], [4.601, 10.084, 25.0], [8.112, 6.264, 20.887], [4.598, 4.832, 24.989], [5.988, 6.337, 19.253], [1.072, 8.792, 17.923], [4.356, 1.194, 20.993], [2.721, -0.132, 17.504], [9.848, 4.88, 23.031], [6.345, 2.352, 23.232], [8.096, 3.467, 23.514], [2.848, 7.606, 23.236], [1.064, 3.676, 21.279], [4.707, 7.844, 19.721], [2.847, 0.883, 24.626], [6.506, 9.106, 19.752], [1.097, 7.272, 25.047], [5.407, 8.238, 17.614], [2.453, 4.682, 13.434], [3.799, 10.118, 14.269], [1.045, 6.212, 21.105], [0.807, 7.216, 13.087], [9.511, 1.129, 15.404], [2.17, 6.534, 11.538], [0.852, 8.269, 15.404], [9.69, 4.894, 17.004], [8.596, 6.151, 12.481], [3.775, 2.295, 14.201], [4.357, 6.229, 16.231], [7.969, 7.492, 18.774], [10.082, 6.314, 18.97], [9.848, 3.432, 15.265], [0.0, 4.847, 13.587], [4.573, 3.706, 17.546], [9.492, 9.33, 14.449], [0.075, 9.629, 12.316], [9.653, 1.391, 12.942], [0.879, 0.698, 17.02], [7.95, 7.695, 14.235], [5.39, 2.71, 15.737], [8.69, 9.372, 17.275], [9.512, 3.815, 19.259], [6.52, -0.16, 17.38], [4.444, 0.653, 16.386], [1.13, 2.676, 19.077], [7.856, 0.979, 21.101], [2.926, 6.71, 19.135]]}, "notes_on_the_results": {"known_limit": "Where our DFT code holds a lanthanide's 4f shell in the core, it uses pslibrary's PAW files with an added f projector. That projector was set by agreement with VASP, so a repeat in VASP isn't wholly independent. "}, "run_times": ["melt and quench of 2 cells with the learned potential PET-MAD, 64 runs (174 atoms): 2,315 to 6,805 s each on 4 vCPUs (AMD EPYC, Intel Xeon).", "r²SCAN relaxation in our DFT code, 128 runs (174 atoms): 188 to 1,014 s each on 16 vCPUs (AMD EPYC, Intel Xeon).", "HSE06 single point in our DFT code, 4 runs (174 atoms): 614 to 946 s each on 16 vCPUs (AMD EPYC, Intel Xeon)."]}